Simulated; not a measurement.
{"formula": "DyCuGe", "space_group": "P6_3mc", "property": "surface energy and work function", "of": {"face": "(0 0 0 1)", "terminations": ["half a plane of Dy, with Cu at 1.63 Å beneath it as cut", "half a plane of Dy, with Ge at 1.67 Å beneath it as cut"]}, "method": {"name": "r²SCAN on a slab", "program": "our DFT code", "known_error": "In our r²SCAN tests, work functions were 0.2 eV too low on average and up to 0.7 (37 faces of 16 crystals), and five elements' mean surface energies within 21% of measurement; compounds' are untested."}, "notes": ["The surface stress is rough: in our test on one face of a metal, it went from 0.8 to 1.9 N/m with the mesh and the thickness.", "The cut leaves half of one plane on each side, and a face that ends in a whole plane can have very different values.", "The cut breaks 19.5 Dy–Cu (2.93 to 3.16 Å), 19.5 Dy–Ge (2.95 to 3.14 Å) and 6.5 Dy–Dy (3.65 Å) bonds per nm², for the two new faces together.", "The slab's two sides differ, so its energy and stress are their means, and any pair of numbers is in the order of the terminations.", "The slab is bare and stoichiometric. A learned potential (PET-OMat) chose its cut and starting positions, from which r²SCAN relaxed it, with its middle held. A reconstruction may have been missed, and no other thickness was tried.", "The remaining notes are on the crystal's structure and ground state.", "Dy is calculated as trivalent, with its 4f electrons held in the core, so their moment and levels are left out. Its PAW file is pslibrary's, regenerated with an added f projector that was set by agreement with VASP."], "values": {"mean_surface_energy_J_per_m2": 1.64, "work_function_eV": [2.29, 2.16], "mean_tensile_surface_stress_averaged_over_directions_N_per_m": 0.9, "outer_atoms_move_out_from_slab_middle_A": [{"Dy": -0.29}, {"Dy": -0.2}]}, "structure": {"cell": {"a": 4.212, "c": 7.305}, "sites": [["Dy", "2a", 0, 0, 0], ["Cu", "2b", "1/3", "2/3", 0.2231], ["Ge", "2b", "1/3", "2/3", 0.7708]], "relaxed_in": "r²SCAN", "starting_structure": "a calculated one from the Materials Project", "slab": {"atoms": 24, "thickness_A": 14.6, "surface_cell": {"a": 4.21, "b": 7.3, "gamma": 90.0}}}, "ground_state": {"method": "r²SCAN", "program": "our DFT code", "energy_above_hull_meV_per_atom": 0, "magnetic_order_without_4f_moments": "none"}, "notes_on_the_results": {"notes": ["Another cut of this face gives 1.72 J/m², as the mean of its two sides."]}, "run_times": {"this_property": ["The learned potential PET-OMat, first guess at the structure, which DFT may not use (6 atoms): 12 s on 4 vCPUs (AMD EPYC).", "The learned potential PET-OMat, screening and relaxations of candidate slabs, 3 runs (at most 112 atoms): from 41 s (1 face) to 4.4 min (13 faces) on 16 vCPUs (AMD EPYC), summing to 5.9 min.", "Our DFT code, r²SCAN relaxation in a fixed cell, 5 runs (cell with vacuum): from 17 s (12 atoms, 81 k-points, 6 steps) to 2.3 min (30 atoms, 36 k-points, 10 steps) on 16 vCPUs (AMD EPYC), summing to 5.0 min.", "Our DFT code, r²SCAN single point, 5 runs: from 30 s (12 atoms, 936 k-points) to 2.0 min (24 atoms, 104 k-points, cell with vacuum) on 16 vCPUs, summing to 5.3 min.", "Our DFT code, r²SCAN single point, 4 runs: from 21 s (6 atoms, 1,521 k-points) to 86 s (6 atoms, 1,872 k-points) on 4 vCPUs (AMD EPYC), summing to 4.2 min.", "Together these used 4.6 vCPU-hours.", "These runs were for 5 cuts of its faces together."]}}